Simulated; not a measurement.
{"title": "The residual resistivity of amorphous Ni2Al3", "composition, at.%": {"Ni": 40.0, "Al": 60.0}, "the perfect crystal": "Ni2Al3 (D513), P-3m1 (164)", "series": ["The residual resistivity of amorphous Ni–Al", "The residual resistivity of Ni2Al3 (D513) as it loses its order", "The residual resistivity of amorphous aluminides"], "method": "The Kubo–Greenwood formula, summed by our own script on the levels and velocities of plane-wave PAW DFT in VASP 6.6.1, in r²SCAN, PBEsol and LDA, all on structures that PBEsol relaxed at 400 eV on 2×2×2 k-points. Each method has one self-consistent run on each cell, on 8 other inequivalent k-points, at 400 eV, with a Gaussian smearing of 0.1 eV and the PBE PAW datasets Al and Ni. These cells have no spin, since PBEsol, begun with parallel moments, had kept none over 0.15 μB by the end of its relaxation, though its iterations can lose weak ones. A periodic cell conducts perfectly by itself, so each one's conductivity, as a mean over directions, was summed with an added scattering rate η of 0.1 to 0.5 eV (a Lorentzian's half width), and fitted to 1/(ρ + aη) + cη. The result is the cells' mean ρ, and the extrapolation is our own. The atoms are at rest, so it leaves out phonons, as well as grain boundaries, surfaces, spin–orbit coupling and localisation beyond the cell.", "structures found by": "Three glasses of 140 atoms in a cube were quenched on the learned potential PET-MAD-XS, which has no spin, with every mass set to 40 u. Each random packing was held at 3200 K for 4 ps, cooled to 960 K at a fixed volume, in 20 ps, and then further at zero pressure. The learned potential PET-MAD relaxed its atoms, and PBEsol then relaxed those and its volume. That is a far faster quench than any real one, and a deposited film may be less dense, differently ordered, partly crystalline or of several phases.", "our tests": "We haven't tested the size of the glass's cell, or the speed of its quench.", "lab check": "This method missed its lab check on glasses. r²SCAN (or PBEsol, for one with moments) was off by a factor of 1.5 on average, where our limit for passing is 1.35, against the measured resistivities of 14 amorphous alloys of transition metals with Si, Al or N. It was too low for 12 of them, and sevenfold too low for the richest in Si. It also put two of Ti with Si in the wrong order, among three pairs that differ only in composition. All were of two elements, only one had N, and none had Cu, Ru, Rh, Ir, B, C, O or two transition metals.", "results": {"r²SCAN": {"the residual resistivity, in µΩ·cm": 115, "the same from each cell alone, µΩ·cm": [114, 129, 101], "the same from η of 0.2 to 0.6 eV, µΩ·cm": 124, "states at the Fermi level, per eV and atom": 0.31, "the perfect crystal's states there": 0.25, "energy over the perfect crystal, eV per atom": 0.215}, "PBEsol": {"the residual resistivity, in µΩ·cm": 109, "the same from each cell alone, µΩ·cm": [110, 120, 95.4], "the same from η of 0.2 to 0.6 eV, µΩ·cm": 117, "states at the Fermi level, per eV and atom": 0.33, "the perfect crystal's states there": 0.28, "energy over the perfect crystal, eV per atom": 0.188}, "LDA": {"the residual resistivity, in µΩ·cm": 106, "the same from each cell alone, µΩ·cm": [107, 117, 93.0], "the same from η of 0.2 to 0.6 eV, µΩ·cm": 114, "states at the Fermi level, per eV and atom": 0.33, "the perfect crystal's states there": 0.28, "energy over the perfect crystal, eV per atom": 0.2}}, "the methods' range, as % of their mean": 8, "each element's rough share of the states at the Fermi level within the atoms' spheres, in r²SCAN, %": {"Ni": 83, "Al": 17}, "the relaxed cells, in PBEsol": {"density, g/cm³": 4.99, "the perfect crystal's density, g/cm³": 4.89, "swelling over the perfect crystal with as many atoms, % by volume (unsure by 0.5 points or more)": -1.8, "shortest and typical distance from an atom of the first element to the nearest of the second, Å": {"Ni–Ni": [2.32, 2.53], "Ni–Al": [2.2, 2.37], "Al–Al": [2.45, 2.65]}}, "the first cell": {"vectors, Å": [[12.261, 0.0, 0.0], [0.0, 12.261, 0.0], [0.0, 0.0, 12.261]], "atoms, Å": [["Al", 7.37, 10.53, 4.62], ["Al", 5.42, 11.76, 10.21], ["Al", 3.5, 8.02, 4.81], ["Al", 6.59, 9.51, 2.23], ["Al", 3.93, 5.66, 0.01], ["Al", 1.75, 8.44, 0.64], ["Al", 10.67, 3.39, 7.98], ["Al", 2.26, 7.6, 8.47], ["Al", 10.6, 5.15, 10.96], ["Al", 12.21, 5.56, 8.79], ["Al", 0.68, 7.21, 4.79], ["Al", 3.15, 10.78, 5.47], ["Al", 8.59, 5.66, 4.32], ["Al", 10.18, 2.88, 0.4], ["Al", 2.87, 6.82, 2.42], ["Al", 3.6, 11.19, 12.15], ["Al", 7.25, 4.16, 2.6], ["Al", 5.12, 2.22, 6.73], ["Al", 3.75, 9.75, 2.26], ["Al", 11.19, 0.2, 6.2], ["Al", 5.0, 3.3, 3.76], ["Al", 6.69, 9.31, 10.29], ["Al", 3.57, 3.57, 10.41], ["Al", 5.33, 11.9, 2.96], ["Al", 1.65, 1.26, 10.49], ["Al", 9.48, 2.16, 5.7], ["Al", 1.18, 9.88, 3.68], ["Al", 2.42, 2.7, 6.24], ["Al", 9.39, 5.77, 8.45], ["Al", 11.85, 2.87, 10.47], ["Al", 10.92, 4.02, 4.63], ["Al", 10.34, 11.13, 8.21], ["Al", 6.74, 4.44, 6.36], ["Al", 5.81, 10.46, 7.64], ["Al", 4.76, 8.37, 0.18], ["Al", 0.65, 4.78, 6.35], ["Al", 10.29, 0.4, 10.85], ["Al", 10.97, 11.2, 3.84], ["Al", 1.7, 9.81, 10.7], ["Al", 10.55, 0.34, 1.52], ["Al", 12.05, 9.06, 8.82], ["Al", 11.29, 6.33, 1.14], ["Al", 0.09, 11.46, 12.08], ["Al", 0.05, 2.51, 2.23], ["Al", 9.48, 9.65, 10.18], ["Al", 9.24, 7.81, 2.29], ["Al", 7.59, 3.44, 8.94], ["Al", 9.71, 7.68, 11.78], ["Al", 5.95, 0.67, 0.35], ["Al", 0.45, 7.25, 10.94], ["Al", 5.72, 5.98, 4.35], ["Al", 6.66, 6.84, 1.8], ["Al", 8.13, 9.19, 7.66], ["Al", 6.88, 1.4, 4.62], ["Al", 2.81, 4.72, 8.04], ["Al", 9.03, 2.15, 2.78], ["Al", 4.41, 6.33, 9.72], ["Al", 1.98, 10.43, 7.92], ["Al", 2.15, 0.83, 1.13], ["Al", 4.07, 9.3, 9.58], ["Al", 1.22, 0.8, 7.86], ["Al", 10.56, 6.29, 6.12], ["Al", 7.96, 11.88, 2.09], ["Al", 4.74, 6.44, 7.04], ["Al", 2.77, 5.05, 4.44], ["Al", 5.39, 2.1, 9.71], ["Al", 7.85, 11.31, 11.53], ["Al", 7.97, 12.01, 6.63], ["Al", 6.13, 8.37, 5.87], ["Al", 7.47, 3.04, 11.79], ["Al", 6.8, 5.92, 8.75], ["Al", 11.78, 9.45, 6.09], ["Al", 1.42, 4.82, 10.83], ["Al", 3.8, 1.09, 4.58], ["Al", 8.78, 5.35, 0.74], ["Al", 1.13, 0.83, 4.53], ["Al", 6.84, 6.8, 11.35], ["Al", 0.49, 5.14, 2.81], ["Al", 9.23, 8.33, 5.11], ["Al", 2.66, 3.49, 2.33], ["Al", 8.89, 1.19, 8.54], ["Al", 3.89, 0.08, 7.63], ["Al", 4.84, 3.18, 0.6], ["Al", 11.55, 9.59, 1.56], ["Ni", 4.91, 7.8, 2.93], ["Ni", 5.77, 4.53, 10.61], ["Ni", 11.17, 8.82, 3.78], ["Ni", 7.96, 11.19, 9.05], ["Ni", 1.75, 8.91, 6.13], ["Ni", 1.0, 3.34, 4.3], ["Ni", 9.81, 10.66, 0.3], ["Ni", 4.36, 4.39, 5.96], ["Ni", 3.85, 1.3, 11.5], ["Ni", 2.87, 7.56, 10.97], ["Ni", 12.17, 4.16, 0.43], ["Ni", 5.13, 4.17, 8.33], ["Ni", 7.4, 1.1, 10.38], ["Ni", 1.51, 6.03, 0.61], ["Ni", 6.66, 1.86, 2.3], ["Ni", 9.08, 4.38, 6.48], ["Ni", 1.74, 10.61, 1.3], ["Ni", 9.71, 10.52, 5.88], ["Ni", 0.04, 1.52, 0.1], ["Ni", 5.83, 10.48, 0.14], ["Ni", 11.58, 9.33, 11.26], ["Ni", 10.83, 6.41, 3.66], ["Ni", 6.44, 4.94, 0.53], ["Ni", 5.49, 11.99, 5.76], ["Ni", 8.98, 0.17, 4.39], ["Ni", 9.04, 10.0, 3.06], ["Ni", 7.29, 7.88, 3.88], ["Ni", 5.1, 9.9, 4.31], ["Ni", 0.24, 11.37, 9.53], ["Ni", 9.47, 2.73, 10.32], ["Ni", 10.19, 4.33, 2.36], ["Ni", 4.16, 1.54, 2.13], ["Ni", 2.99, 11.65, 9.79], ["Ni", 12.19, 2.32, 6.26], ["Ni", 0.35, 12.21, 2.43], ["Ni", 7.5, 2.22, 6.84], ["Ni", 0.88, 3.3, 8.46], ["Ni", 8.29, 7.61, 9.6], ["Ni", 10.17, 8.26, 7.48], ["Ni", 2.16, 3.08, 0.06], ["Ni", 7.74, 8.82, 0.18], ["Ni", 11.1, 1.49, 4.0], ["Ni", 8.28, 5.08, 10.61], ["Ni", 3.21, 2.18, 8.49], ["Ni", 5.98, 8.11, 8.33], ["Ni", 7.93, 6.77, 6.58], ["Ni", 2.78, 11.73, 3.25], ["Ni", 2.45, 6.45, 6.35], ["Ni", 3.99, 8.86, 7.06], ["Ni", 10.75, 7.28, 9.68], ["Ni", 11.26, 1.2, 8.67], ["Ni", 4.62, 5.2, 2.31], ["Ni", 0.22, 7.22, 7.19], ["Ni", 8.59, 1.09, 0.36], ["Ni", 0.56, 7.6, 2.48], ["Ni", 6.28, 0.5, 8.14]]}, "run_times": ["melting and quenching, on the learned potential PET-MAD-XS, 3 runs (140 atoms): 1,167 to 1,178 s each on 4 vCPUs (AMD EPYC).", "relaxations with the learned potential PET-MAD, and not DFT, 4 runs (140 to 200 atoms): 23 to 39 s each on 4 vCPUs (AMD EPYC, Intel Xeon).", "PBEsol test for moments, in VASP, 4 runs (140 to 200 atoms): 456 to 869 s each on 32 vCPUs (AMD EPYC, Intel Xeon).", "PBEsol relaxation, in VASP, 8 runs (140 to 200 atoms): 212 to 1,542 s each on 32 vCPUs (AMD EPYC).", "r²SCAN single point with optical matrix elements, in VASP, 6 runs (140 to 200 atoms): 793 to 3,762 s each on 32 vCPUs (AMD EPYC, Intel Xeon).", "PBEsol single point with optical matrix elements, in VASP, 6 runs (140 to 200 atoms): 351 to 2,017 s each on 32 vCPUs (AMD EPYC, Intel Xeon).", "LDA single point with optical matrix elements, in VASP, 6 runs (140 to 200 atoms): 860 to 1,268 s each on 32 vCPUs (AMD EPYC, Intel Xeon)."]}